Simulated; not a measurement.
{"formula": "C11H14N2O2", "space_group": "C2/c", "property": "relaxed structure and formation energy", "method": {"name": "r²SCAN+rVV10", "program": "dft", "known_error": "On molecular and organic crystals with hydrogen in our tests, none with a Hubbard U, it put 14 formation energies 0.1 eV per atom below their measured enthalpies, and made volumes 5% too small, on average. Its competing phases and elements may have used any of our builds. Put on one zero, their energies agreed within 0.13 meV per atom in nine of ten, but about one magnetic run in fifty ended in another state."}, "notes": ["The hull is built from a list of measured and predicted phases of these elements, in the same method. Most of those were relaxed by a learned potential and then loosely by DFT, which in a few left the potential's cell as it was.", "The formation energy leaves out zero-point energy, which matters with so much hydrogen.", "The cohesive energy is relative to free atoms, and not to free molecules.", "An organic compound can lie far above the hull and still keep, since its bonds change only over high barriers.", "The groups are judged by their atoms' distances, and leave out bonds to metals.", "A label such as C1 counts that element's sites, in the structure's order.", "The formation energy is relative to graphite, H₂ molecules, O₂ molecules and N₂ molecules.", "Our list of phases has no other structure of this formula, so none was compared.", "In a crystal of molecules, the gap in r²SCAN+rVV10 was typically 35 to 45% narrower than by G₀W₀ in our tests."], "structure": {"cell": {"a": 12.208, "b": 7.704, "c": 10.559, "beta": 95.6}, "sites": [["C", "4e", 0, 0.0639, 0.25], ["C", "8f", 0.0176, 0.1748, 0.3709], ["C", "8f", 0.1018, 0.0531, 0.74], ["C", "8f", 0.1132, 0.3036, 0.3694], ["C", "8f", 0.1282, 0.1834, 0.8439], ["C", "8f", 0.1277, 0.3965, 0.4891], ["H", "8f", 0.0338, 0.0904, 0.4533], ["H", "8f", 0.0583, 0.2446, 0.1165], ["H", "8f", 0.0543, 0.255, 0.8638], ["H", "8f", 0.1005, 0.3987, 0.2924], ["H", "8f", 0.1584, 0.117, 0.9321], ["H", "8f", 0.1911, 0.2732, 0.8179], ["H", "8f", 0.191, 0.2385, 0.3567], ["O", "8f", 0.1575, 0.0367, 0.6515], ["N", "8f", 0.136, 0.4659, 0.5865]], "relaxed_in": "r²SCAN+rVV10", "before_relaxation": {"source": "a measured one from the Crystallography Open Database", "space_group": "C2/c", "cell": {"a": 12.562, "b": 7.87, "c": 10.941, "beta": 95.09}, "sites": [["C", "4e", 0, 0.0686, 0.25], ["C", "8f", 0.0198, 0.1776, 0.3665], ["C", "8f", 0.0988, 0.0454, 0.7371], ["C", "8f", 0.1135, 0.3008, 0.3639], ["C", "8f", 0.1246, 0.176, 0.8347], ["C", "8f", 0.1281, 0.3939, 0.4802], ["H", "8f", 0.033, 0.1029, 0.4367], ["H", "8f", 0.0445, 0.2421, 0.1223], ["H", "8f", 0.0608, 0.2368, 0.8497], ["H", "8f", 0.0998, 0.3802, 0.2966], ["H", "8f", 0.153, 0.121, 0.9088], ["H", "8f", 0.1765, 0.2541, 0.808], ["H", "8f", 0.1782, 0.2383, 0.3511], ["O", "8f", 0.1527, 0.0258, 0.6525], ["N", "8f", 0.137, 0.4652, 0.5714]]}}, "values": {"formation_energy_eV_per_atom": -0.162, "energy_above_hull_meV_per_atom": 208, "cohesive_energy_eV_per_atom": 4.74, "band_gap_eV": 3.87, "gap_is_direct": false, "least_direct_gap_eV": 3.92, "density_g_per_cm3": 1.39, "volume_Å3_per_atom": 8.52, "magnetic_order": "none", "covalent_groups_of_non_metals_per_formula_unit": {"C11H14N2O2": 1}, "dimensions_of_bonding": 0, "is_polar": false, "nearest_neighbours_Å": {"C–H": 1.09, "C–N": 1.16, "C–O": 1.21, "C–C": 1.45}, "neighbours": {"C1": "4 C (2 at 1.53 and 2 at 1.55 Å)", "C2 and C4": "2 H at 1.09 Å (106 to 107° apart) and 2 C at 1.45 to 1.53 Å (C–C–C 110 to 113°)", "C3": "1 O at 1.21 Å and 2 C at 1.50 and 1.55 Å", "C5": "3 H at 1.09 Å and 1 C at 1.50 Å", "C6": "1 N at 1.16 Å and 1 C at 1.45 Å (N–C–C 177°)", "H1, H2, H3, H4, H5, H6 and H7": "1 C at 1.09 Å", "O": "1 C at 1.21 Å", "N": "1 C at 1.16 Å"}, "lowest_mixture_of_other_formulas": [{"formula": "NH3·H2O", "space_group": "Pbca", "share_of_atoms": 0.483, "formation_energy_eV_per_atom": -0.675}, {"formula": "C", "share_of_atoms": 0.345}, {"formula": "CH4", "space_group": "I-43m", "share_of_atoms": 0.172, "formation_energy_eV_per_atom": -0.258, "structure_is_from": "the Materials Project"}], "energy_above_that_mixture_meV_per_atom": 208}, "measured": ["Measured at an unlisted temperature: a = 12.562 Å, b = 7.870 Å, c = 10.941 Å and β = 95.09° (Wang et al., Acta Crystallographica E, 2009; COD 2220632). The relaxed volume is 8.3% smaller. In the measured cell, the relaxed fractional coordinates put every atom but H within 0.17 Å of its measured place, and every H within 0.26 Å. A measured place of H is often rough, above all where it was found with X-rays, which hardly see H and put it too near the atom that it is bonded to."], "notes_on_the_results": {"notes": ["DFT reaches this structure both by itself and after a learned potential has taken the relaxation's first steps. No distortion of lower symmetry was looked for, except any that an order of spins or orbitals brings, so the crystal may be unstable against one.", "Its volume ends 8% smaller than in the measured structure from which it began. The calculation leaves out thermal and zero-point expansion.", "The strongest bonds, judged by their lengths, form separate C₁₁H₁₄O₂N₂ groups, and the shortest contact between those is H–H at 1.94 Å. Between atoms other than H it is C–O at 3.09 Å.", "No moments survive from a start with parallel spins.", "The band gap is indirect, from Γ to the zone-boundary point k = (1, 0, 0). The least direct gap lies at the zone-boundary point k = (1, 0, 0). Here k is in the reciprocal axes of the conventional cell."]}, "run_times": {"relaxation_and_ground_state": ["The learned potential PET-MAD, first guess at the structure, which DFT may not use (58 atoms): 39 s on 4 vCPUs (AMD EPYC).", "r²SCAN+rVV10 single point, 2 runs (58 atoms, 18 k-points, spin-polarised): 10 s each on 16 vCPUs (AMD EPYC).", "r²SCAN+rVV10 relaxation, 4 runs (58 atoms): from 10 s (18 k-points, 8 steps) to 17 s (16 k-points, 10 steps) on 16 vCPUs (AMD EPYC), summing to 56 s.", "r²SCAN+rVV10 single point with band energies, 2 runs (58 atoms, 24 k-points): 9 s (bands at 20 k-points) and 11 s (bands at 54 k-points) on 16 vCPUs (AMD EPYC).", "Together these used 28 vCPU-minutes."]}}